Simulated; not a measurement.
{"formula": "C16H15AgClN3", "space_group": "P-1", "property": "spin–orbit splittings at the band edges", "method": {"name": "r²SCAN with spin–orbit coupling", "program": "dft", "known_error": "In our tests on 11 semiconductors with no atom heavier than tellurium, r²SCAN's split-off energies were typically 5% under the measured ones (in Carrier and Wei, arXiv:cond-mat/0403409), while its gaps are usually too narrow, and its spin splittings have had only one test against measurement (Sakano et al., arXiv:1205.3005)."}, "notes": ["The bands, and so the gap, were made self-consistent with spin–orbit coupling, with no atom moved.", "The crystal has an inversion, which with time reversal keeps every level twofold, so no band's spins are split.", "Coordinates of k are in the reciprocal axes of the conventional cell.", "The remaining notes are on the crystal's structure and ground state.", "r²SCAN+rVV10 puts Cu's and Ag's filled d levels too high, so such a compound's gap is typically 0.6 to 1.1 eV too narrow, and can close."], "values": {"r²SCAN_gap_without_the_coupling_eV": 2.62, "r²SCAN_gap_with_the_coupling_eV": 2.61, "valence_top_at": "near k = (−0.48, 0.06, 0.47)", "conduction_bottom_at": "zone-boundary point k = (0.5, 0, 0)", "valence_spin_splitting_meV": 0, "valence_spin_splitting_coefficient_α_eV_Å": 0, "conduction_spin_splitting_meV": 0, "conduction_spin_splitting_coefficient_α_eV_Å": 0}, "structure": {"cell": {"a": 5.941, "b": 11.544, "c": 11.872, "alpha": 111.15, "beta": 102.41, "gamma": 90.87}, "sites": [["Ag", "2i", 0.1751, 0.4972, 0.1208], ["C", "2i", 0.0134, 0.1581, 0.4802], ["C", "2i", 0.0325, 0.3182, 0.0036], ["C", "2i", 0.0179, 0.966, 0.26], ["C", "2i", 0.1497, 0.7587, 0.99], ["C", "2i", 0.1872, 0.9803, 0.7255], ["C", "2i", 0.1878, 0.8839, 0.614], ["C", "2i", 0.2174, 0.1039, 0.4639], ["C", "2i", 0.2206, 0.0069, 0.3534], ["C", "2i", 0.273, 0.274, 0.8452], ["C", "2i", 0.2905, 0.3558, 0.3723], ["C", "2i", 0.2598, 0.6135, 0.8012], ["C", "2i", 0.2919, 0.7297, 0.8989], ["C", "2i", 0.4, 0.2093, 0.1797], ["C", "2i", 0.4328, 0.3253, 0.2775], ["C", "2i", 0.3948, 0.5869, 0.7151], ["C", "2i", 0.4654, 0.8176, 0.9069], ["N", "2i", 0.0267, 0.8687, 0.1462], ["N", "2i", 0.1022, 0.2442, 0.9042], ["N", "2i", 0.1819, 0.8707, 0.0833], ["H", "2i", 0.0082, 0.2344, 0.5656], ["H", "2i", 0.1262, 0.2969, 0.3372], ["H", "2i", 0.1265, 0.5429, 0.7917], ["H", "2i", 0.1964, 0.2488, 0.7467], ["H", "2i", 0.255, 0.4536, 0.4006], ["H", "2i", 0.2664, 0.1391, 0.1707], ["H", "2i", 0.3425, 0.0115, 0.8002], ["H", "2i", 0.3207, 0.3742, 0.8892], ["H", "2i", 0.3451, 0.8399, 0.6014], ["H", "2i", 0.3746, 0.1384, 0.537], ["H", "2i", 0.3756, 0.9615, 0.3386], ["H", "2i", 0.3832, 0.3414, 0.4558], ["H", "2i", 0.4262, 0.2256, 0.8579], ["H", "2i", 0.3685, 0.4953, 0.6416], ["H", "2i", 0.4949, 0.9078, 0.9825], ["Cl", "2i", 0.3151, 0.6875, 0.2881]], "relaxed_in": "r²SCAN+rVV10", "starting_structure": "a measured one from the Crystallography Open Database"}, "ground_state": {"method": "r²SCAN+rVV10", "program": "dft", "energy_above_hull_meV_per_atom": 253, "magnetic_order": "none"}, "notes_on_the_results": {"notes": ["Without the coupling, neither edge is a threefold level that lies clear of the other bands, so no split-off energy is given.", "The remaining notes are on the crystal's structure and ground state.", "Its volume ends 6% smaller than in the measured structure from which it began. The calculation leaves out thermal and zero-point expansion."]}, "run_times": {"this_property": ["r²SCAN single point, 2 runs (72 atoms): 21 s (16 k-points) and 34 s (60 k-points) on 16 vCPUs (Intel Xeon).", "r²SCAN single point with band energies, 2 runs (72 atoms, 16 k-points): 21 s (bands at 29 k-points) and 59 s (bands at 68 k-points) on 16 vCPUs (Intel Xeon).", "r²SCAN+SOC single point with band energies (72 atoms, 16 k-points, with a search for the band edges over many further k-points): 80 s on 16 vCPUs (Intel Xeon).", "Together these used 57 vCPU-minutes."]}}